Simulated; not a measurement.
{"formula": "YAs", "space_group": "Fm-3m", "property": "dilute substitutional solute", "of": {"solute": "Ta"}, "method": {"name": "r²SCAN supercell, relaxed in a fixed cell and corrected for its strain", "program": "dft", "known_error": "In pure non-magnetic metals, plain r²SCAN missed 22 measured heats of solution by 0.13 eV on average and up to 0.5, 32 changes of volume by 0.6 Å³ and up to 3.8, with transition metals' the worst, and 18 bindings with a vacancy by 0.07 eV and up to 0.2, and all three heats at saturation were 0.3 to 0.7 eV too high; no compound was checked."}, "notes": ["One atom of Ta took the place of one of Y or As in a supercell of 54 atoms that repeats every 12.4 Å, and the atoms were relaxed in the fixed cell. Each of two unlike sites was calculated."], "structure": {"cell": {"a": 5.825}, "sites": [["Y", "4a", 0, 0, 0], ["As", "4b", 0.5, 0.5, 0.5]], "relaxed_in": "r²SCAN", "starting_structure": "a measured one from the Crystallography Open Database"}, "values": {"replaces": "Y", "heat_of_solution_from_its_element_eV": -0.03, "chemical_potential_of_the_replaced_atom_for_that_heat_from_its_element_eV": -3.63, "heat_of_solution_at_saturation_eV": 1.24, "change_of_volume_Å3_per_solute_atom": -20.3, "strongest_binding_with_a_neighbouring_vacancy_that_is_not_rare_at_that_chemical_potential_eV": 1.02, "that_vacancy_is_of": "Y"}, "ground_state": {"method": "r²SCAN", "program": "dft", "energy_above_hull_meV_per_atom": 0, "magnetic_order": "none"}, "notes_on_the_results": {"notes": ["Its heat of solution on Y is −0.03 eV, counted from bcc Ta (space group Im-3m), so dissolving it gives off heat. That is for the growth of the host that favours the solute most, with a chemical potential, counted from the element at 0 K, of −3.63 eV for Y, in equilibrium with elemental As. The heat would be 4.53 eV on As, in the growth that favours each. So those differences needn't be site preferences. The Ta prefers the site of Y to that of As by 8.20 eV where the host is grown poorest in Y, and the site of Y to that of As by 0.93 eV where it is poorest in As. At saturation the heat on Y is 1.24 eV, with chemical potentials, counted from the elements at 0 K, of −0.93 eV for Ta and −3.29 eV for Y, in equilibrium with solid TaAs from the Materials Project. The higher the heat at saturation, the less dissolves.", "With the Ta on Y, relaxing moves the nearest atoms: 6 As by 0.17 Å inwards. The Ta stays on the site, and as nearest neighbours has 6 As at 2.74 Å. By the cell's stress and the host's bulk modulus, each atom of Ta would shrink the crystal by 20.3 Å³, or 82% of a mean atom's volume. For the fixed cell's strain, 0.05 eV has been taken off its energy there. For a large misfit, larger cells changed the heats by up to 0.2 eV in our three tests, and may change them by more. The Ta has next to no moment.", "On As the Ta would change the volume by +10.5 Å³, ends 1.53 Å off the site, has a moment of 1.76 μB, and has 3 As at 2.83 Å and 3 Y at 2.84 Å.", "Its binding energy with a vacancy of Y at 4.12 Å is 1.02 eV, so they attract. There the Ta, which is on Y, moves 0.17 Å towards the empty site. With other neighbours it is −0.01 eV for As at 2.91 Å. Each is counted from the solute and the vacancy in cells of their own, with every cell corrected for its strain. A lone vacancy takes 3.23 eV on Y and 3.64 eV on As, in the growth for which the heat of solution is given. A kind that takes over 0.3 eV more than the cheapest is rare, and its binding doesn't count.", "With a vacancy of As at 2.91 Å, a check fails. It seems to shift the Fermi level of so small a supercell, which can make its energy far too high. That bears only on the figures for a pair that doesn't count.", "No site between the atoms was calculated. Each cell was relaxed again after the Ta, or a lone vacancy's neighbour, had been pushed 0.3 Å off its place, so that no symmetry could hold it. That lowered the cell's energy by 0.36 eV for the lone Ta on As, and the results above are for that form. A lower form may still have been missed. Zero-point motion and the entropy of vibrations are left out."]}, "run_times": {"this_property": ["Choice of a supercell: 3 s on 16 vCPUs (AMD EPYC).", "r²SCAN single point, 3 runs (2 atoms, 15×15×15 k-mesh): 6 s each on 4 vCPUs (AMD EPYC), summing to 18 s.", "r²SCAN single point, 12 runs: from 18 s (54 atoms, 16 k-points, spin-polarised) to 11 min (54 atoms, 5×5×5 k-mesh, spin-polarised) on 16 vCPUs (AMD EPYC), summing to 23 min.", "r²SCAN relaxation in a fixed cell, 20 runs (16 k-points): from 12 s (54 atoms, 3 steps) to 6.0 min (54 atoms, spin-polarised, 11 steps) on 16 vCPUs (AMD EPYC), summing to 18 min.", "Together these used 11 vCPU-hours.", "Its runs, timed or not, include those on the perfect crystal, but not any shared ones behind its elements' energies and its competing phases."]}}